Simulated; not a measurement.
{"formula": "Rb3PaF8", "space_group": "I4/mmm", "property": "refractive index and optical absorption", "method": {"name": "r²SCAN by independent particles, moved to HSE06's gap, without excitons, local fields, phonons or spin–orbit coupling", "program": "dft", "known_error": "In our tests on 54 crystals with direct gaps over 1.2 eV, it missed the refractive index measured below the gap by 3% on average, while Abbe numbers were about a quarter too high, and absorption near the edge was often only half the measured."}, "notes": ["If p, d or f levels of Pa form a band edge, spin–orbit coupling mixes them, which can brighten a weak or forbidden transition, though not one that parity forbids, and can shrink the spread between polarisations. r²SCAN misplaces the f levels of Pa, so the transitions from or to them are unreliable.", "The onsets share the error of HSE06's gap. In our three tests on gaps that end in an empty f level, HSE06 without spin–orbit coupling lay 0 to 1.1 eV above the measured optical gap.", "Coordinates of k are in the reciprocal axes of the conventional cell.", "The remaining notes are on the crystal's structure and ground state.", "Few compounds of Pa have been made, so a missing competing phase is likelier than usual.", "Where empty 5f levels set the gap, that in r²SCAN can be far narrower than a hybrid functional's, and we haven't tested it against measurement.", "With spin–orbit coupling a gap in r²SCAN is usually too narrow, so it needn't be nearer the real one than the gap without."], "caution": "Some of these results are doubtful; see the notes after them.", "structure": {"cell": {"a": 6.176, "c": 12.193}, "sites": [["Rb", "2a", 0, 0, 0], ["Rb", "4d", 0, 0.5, 0.25], ["Pa", "2b", 0, 0, 0.5], ["F", "16m", 0.2071, 0.2071, 0.3949]], "relaxed_in": "r²SCAN", "starting_structure": "a calculated one from the Alexandria database"}, "values": {"refractive_index_at_long_wavelengths": 1.48, "electronic_permittivity": 2.18, "refractive_index_at_589_nm": 1.49, "birefringence_at_long_wavelengths": 0.001, "birefringence_at_589_nm": 0.001, "abbe_number": 66, "onset_of_direct_absorption_at_1_per_μm_eV": 6.88, "onset_above_band_gap_eV": 0.1, "onset_of_direct_absorption_at_10_per_μm_eV": 7.0, "direct_absorption_at_589_nm_per_μm": 0, "efficiency_of_an_ideal_solar_cell_0.5_μm_thick_by_direct_absorption_percent": 0.0}, "ground_state": {"method": "r²SCAN", "program": "dft", "energy_above_hull_meV_per_atom": 0, "magnetic_order": "none"}, "notes_on_the_results": {"notes": ["Every transition is moved up by 1.69 eV, which makes the least direct gap 6.79 eV, as in HSE06. That is also its band gap, to within 0.02 eV.", "The transition across r²SCAN's least direct gap, at the zone-boundary point k = (0.5, 0, 0.5), is forbidden or nearly so: its Kane energy 2|p|²/m is under 0.01 eV. The first transition at that point whose mean Kane energy is 1 eV or more lies 2.03 eV higher.", "Some polarisation reaches 1 per μm at 6.85 eV, and at 6.97 eV all of them do, a spread of 0.12 eV. By axis, it is first reached at 6.95 eV across c and 6.85 eV along c. In between, the strongest absorption falls back to 0.96 per μm, at 6.94 eV.", "Up to 14 eV, the mean ε₂, smoothed by 0.1 eV, has 7 peaks, of which the lowest in energy and the most prominent are 1.6 at 7.1 eV, 3.0 at 7.5 eV, 2.1 at 8.9 eV and 2.2 at 10.4 eV.", "Spin–orbit coupling, which is left out, narrows the least direct gap by 0.19 eV, and may move the onsets by as much."]}, "run_times": {"this_property": ["HSE06 single point with band energies (12 atoms, 3×3×3 k-mesh, bands at 7 k-points): 50 s on 16 vCPUs (Intel Xeon).", "r²SCAN single point with independent-particle optics (12 atoms, 75 k-points, 106 bands, k·p interpolation between the k-points): 46 s on 4 vCPUs (Intel Xeon).", "r²SCAN single point with independent-particle optics (12 atoms, 75 k-points, 1 k-point for the optics, 40 empty bands): 12 s on 4 vCPUs (Intel Xeon).", "Together these used 17 vCPU-minutes."]}}